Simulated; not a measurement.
{"formula": "C9H17NO6", "space_group": "P2_1", "property": "vacancy", "of": {"defect": "O vacancy", "site": ["O", "2a", 0.0444, 0.3815, 0.4025], "charge": 0}, "method": {"name": "r²SCAN+rVV10 supercell, relaxed in a fixed cell", "program": "dft", "known_error": "In 25 pure metals the vacancy's energy was 0.3 eV from the measured one on average and up to 1.1 eV off, and O's in twelve oxides 0.8 eV and up to 1.9; no alloy or metallic compound was checked, and of magnetic compounds only two oxides, whose O vacancies were 0.3 and 0.9 eV too high."}, "notes": ["It is in a supercell of 198 atoms that repeats every 8.7 Å.", "In the compound the chemical potential of O is at most its element's, and wherever it is lower, the vacancy costs less by as much.", "Only the neutral defect was calculated, though in a crystal with a gap a charged one may cost less.", "An element's sites are numbered in the order in which the structure lists them.", "The remaining notes are on the crystal's structure and ground state.", "The gap in r²SCAN+rVV10 is typically 20 to 30% too narrow, by our tests."], "structure": {"cell": {"a": 4.753, "b": 16.596, "c": 6.528, "beta": 100.17}, "sites": [["C", "2a", -0.0043, 0, 0.2724], ["C", "2a", 0.0178, 0.7551, 0.1664], ["C", "2a", 0.0573, 0.1655, 0.8216], ["C", "2a", 0.1327, 0.9499, 0.6321], ["C", "2a", 0.1987, 0.2051, 0.1763], ["C", "2a", 0.2927, 0.1525, 1.0103], ["C", "2a", 0.2481, 0.9758, 0.4371], ["C", "2a", 0.3817, 0.9345, 0.8086], ["C", "2a", 0.4237, 0.2219, 0.3662], ["H", "2a", 0.0079, 0.1789, 0.2217], ["H", "2a", 0.0471, 0.8136, 0.8837], ["H", "2a", 0.0157, 1.0018, 0.6791], ["H", "2a", 0.0774, 0.2933, 0.7284], ["H", "2a", 0.1276, 0.628, 0.1647], ["H", "2a", 0.1218, 0.1506, 0.6741], ["H", "2a", 0.2319, 0.3979, 0.4794], ["H", "2a", 0.3229, 0.0899, 0.0583], ["H", "2a", 0.2465, 0.7671, 0.1961], ["H", "2a", 0.2765, 0.318, 0.0553], ["H", "2a", 0.2168, 0.4747, 1.0115], ["H", "2a", 0.3376, 0.2575, 0.4811], ["H", "2a", 0.38, 0.9093, 0.2231], ["H", "2a", 0.3805, 0.0296, 0.4763], ["H", "2a", 0.4996, 0.1738, 0.9798], ["H", "2a", 0.395, 0.7548, 0.6746], ["H", "2a", 0.4973, 0.6646, 0.5642], ["O", "2a", 0.0276, 0.4576, 0.8978], ["O", "2a", 0.0444, 0.3815, 0.4025], ["O", "2a", 0.1635, 0.5544, 0.6945], ["O", "2a", 0.3943, 0.8706, 0.9129], ["O", "2a", 0.4158, 0.9127, 0.3743], ["O", "2a", 0.4371, 0.491, 0.1621], ["N", "2a", 0.1015, 0.2805, 0.0537]], "relaxed_in": "r²SCAN+rVV10", "starting_structure": "a measured one from the Crystallography Open Database"}, "values": {"formation_energy_with_its_atom_put_in_its_element_eV": 2.01, "the_same_with_no_atom_moved_eV": 5.49, "element_as": "O₂ molecules", "change_of_net_moment_muB": 0.0}, "ground_state": {"method": "r²SCAN+rVV10", "program": "dft", "energy_above_hull_meV_per_atom": 132, "magnetic_order": "none"}, "notes_on_the_results": {"notes": ["Of the sites that DFT relaxed, the cheapest is O2.", "Relaxing moves the nearest atom, H, by 0.67 Å inwards. That counts only the distance from the site, and the whole move is up to 1.22 Å. The distances that shorten by 0.4 Å or more, to under 3.6 Å, are 1 C–H from 1.96 to 1.09 Å, 1 C–H from 2.76 to 2.15 Å, 1 C–H from 3.24 to 2.16 Å, 1 H–H from 2.24 to 1.77 Å, 1 H–O from 3.60 to 2.56 Å, 1 H–O from 3.39 to 2.62 Å and 6 more, which may include new bonds.", "The crystal's gap in r²SCAN+rVV10 is 5.18 eV, and the vacancy leaves no level deep in it, and no free electrons or holes. Its filled levels lie in the valence band or near it, so any electrons that it frees lie that low, which doesn't rule out a deep donor.", "A learned potential (PET-OMat) gave DFT its first guesses, and found no other low minimum by pushing the atoms around this vacancy. From the undistorted crystal, DFT reached the same energy. Also relaxed: O5, 0.08 eV higher (its largest move is H's 1.10 Å and its shortest new contact is C–H at 1.09 Å). Further sites were relaxed only with that potential, which puts O1, O6, O4 and O3 higher, though it can misrank them.", "The remaining notes are on the crystal's structure and ground state.", "Its volume ends 7% smaller than in the measured structure from which it began. The calculation leaves out thermal and zero-point expansion."]}, "run_times": {"this_property": ["Choice of a supercell: 2 s on 16 vCPUs (AMD EPYC).", "The learned potential PET-OMat, relaxations of a supercell with a vacancy (197 atoms, 6 defect positions): 12 min on 16 vCPUs (AMD EPYC).", "r²SCAN+rVV10 relaxation in a fixed cell, 6 runs (4 k-points): from 33 s (197 atoms, 11 steps) to 59 s (197 atoms, 14 steps) on 16 vCPUs (AMD EPYC), summing to 4.9 min.", "r²SCAN+rVV10 single point, 16 runs: from 9 s (66 atoms, 12 k-points) to 37 s (197 atoms, 12 k-points) on 16 vCPUs (AMD EPYC), summing to 6.9 min.", "Together these used 6.3 vCPU-hours.", "Its runs, timed or not, include those on the perfect crystal, but not any shared ones behind its element's energy."]}}